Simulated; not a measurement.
{"formula": "CaIr3Si2", "space_group": "P6/mmm", "property": "Mössbauer parameters", "of": {"nucleus": "193Ir"}, "method": {"name": "r²SCAN", "program": "dft", "known_error": "These runs use's own PAW data, which differ from the ground state's."}, "notes": ["Spin–orbit coupling is left out, which can move the gradients at and beside Ir. In our tests it moved some heavy elements' by next to nothing, and Bi's in Bi₂Se₃ by over half."], "values": {"sites": {"Ir": {"isomer_shift_mm_per_s": -0.13, "quadrupole_splitting_mm_per_s": 2.18, "Vzz_1e21_V_per_m2": 14.0, "asymmetry": 0.24, "Vzz_axis": "along c"}}}, "structure": {"cell": {"a": 5.59, "c": 3.61}, "sites": [["Ca", "1a", 0, 0, 0], ["Ir", "3g", 0.5, 0, 0.5], ["Si", "2c", "1/3", "2/3", 0]], "relaxed_in": "r²SCAN", "starting_structure": "a calculated one from the Alexandria database"}, "ground_state": {"method": "r²SCAN", "program": "dft", "energy_above_hull_meV_per_atom": 62, "magnetic_order": "none"}, "notes_on_the_results": {"notes": ["The parameters are for atoms at rest. Velocities are for the γ ray of 73 keV. The splitting has the sign of eQVzz, for the ground level's tabulated quadrupole moment Q of +751 mb (Stone, IAEA, INDC(NDS)-0833, 2021).", "At Ir, a coarser mesh of k-points changes the quadrupole splitting by 0.17 mm/s.", "By Löwdin's projections in the DFT code, Ir's d orbitals hold 8.16 electrons, and dxy + dx²−y² − (dxz + dyz)/2 − dz² is 0.00, with z along the axis of Vzz. These counts move charge from anions to cations, so they compare only between sites with like neighbours, and to about 0.03 electron. A positive imbalance makes Vzz more positive, but uneven p orbitals, which aren't counted, often outweigh it.", "The isomer shift is against Ir metal, from the density at the nucleus by a straight line that is fitted to the measured shifts of 7 sites. So few sites make the known error itself unsure, and five of them are complex ions, which we calculated in salts of our own choice."]}, "run_times": {"this_property": ["r²SCAN single point with electric field gradients (6 atoms, 5,175 k-points): 57 s on 4 vCPUs (Intel Xeon).", "r²SCAN single point with electric field gradients on a coarser k-mesh as a check (6 atoms, 2,592 k-points): 22 s on 4 vCPUs (Intel Xeon).", "r²SCAN single point (6 atoms, 1,134 k-points): 11 s on 4 vCPUs (AMD EPYC).", "Together these used 6.0 vCPU-minutes."]}}